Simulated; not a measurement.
{"formula": "Co(NO3)2·2H2O", "space_group": "P2_1/c", "property": "refractive index and optical absorption", "method": {"name": "r²SCAN+U+rVV10 by independent particles, moved to HSE06's gap, without excitons, local fields, phonons or spin–orbit coupling", "program": "dft", "known_error": "We have no test on magnets, and in our tests on 54 other crystals with direct gaps over 1.2 eV, it missed the refractive index measured below the gap by 3% on average."}, "notes": ["In a magnet one shift for all transitions is crude, and those within an ion's own shell, which colour many such crystals, are missing. Local fields would lower the index and the absorption most for light polarised perpendicular to its layers. In our tests on four layered semiconductors, that index less the one within the layers was 0.2 to 0.6 too high, so a large birefringence may be half the real one, and a small one many times too small or of the wrong sign.", "The onsets share the error of HSE06's gap. In our tests on 44 magnetic insulators of 3d metals, HSE06 missed the measured gap, mostly an edge of absorption, by 0.7 eV on average, and was usually too wide.", "The remaining notes are on the crystal's structure and ground state.", "In our tests on oxides, the gap in r²SCAN with a U missed measured ones by 0.5 eV on average, and was about as often too wide as too narrow.", "r²SCAN+U+rVV10 can choose the wrong magnetic order, or give one to a crystal that really has none."], "values": {"refractive_index_at_long_wavelengths": 1.68, "electronic_permittivity": 2.82, "refractive_index_at_589_nm": 1.71, "refractive_index_at_589_nm_by_polarisation": {"nearly perpendicular to the ab plane": 1.57, "along b": 1.72, "at 5° from a": 1.82}, "birefringence_at_long_wavelengths": 0.236, "birefringence_at_589_nm": 0.253, "abbe_number": 32, "onset_of_direct_absorption_at_1_per_μm_eV": 4.52, "onset_above_band_gap_eV": 0.18, "onset_of_direct_absorption_at_10_per_μm_eV": 5.02, "direct_absorption_at_589_nm_per_μm": 0, "efficiency_of_an_ideal_solar_cell_0.5_μm_thick_by_direct_absorption_percent": 0.0}, "structure": {"cell": {"a": 5.59, "b": 8.491, "c": 7.953, "beta": 132.28}, "sites": [["Co", "2a", 0, 0, 0], ["N", "4e", 0.0843, 0.1999, 0.3475], ["H", "4e", 0.3705, -0.0128, 0.7788], ["H", "4e", 0.4648, 0.6112, 0.1677], ["O", "4e", 0.0418, 0.5728, 0.267], ["O", "4e", 0.0493, 0.7387, 0.5894], ["O", "4e", 0.3232, 0.242, 0.8939], ["O", "4e", 0.4909, 0.0119, 0.2552]], "relaxed_in": "r²SCAN+U+rVV10 (U = 2.3 eV on Co)", "starting_structure": "a calculated one from the Materials Project"}, "ground_state": {"method": "r²SCAN+U+rVV10", "program": "dft", "energy_above_hull_meV_per_atom": 0, "magnetic_order": "antiferromagnetic"}, "notes_on_the_results": {"notes": ["Every transition is moved up by 1.02 eV, which makes the least direct gap 4.40 eV, as in HSE06. The band gap in HSE06 is 4.34 eV, and without phonons nothing is absorbed between the two.", "The transition across r²SCAN+U+rVV10's least direct gap, at Γ, is forbidden or nearly so: its Kane energy 2|p|²/m is under 0.01 eV. The first transition at that point whose mean Kane energy is 1 eV or more lies 1.42 eV higher.", "Some polarisation reaches 1 per μm at 4.50 eV, and at 4.63 eV all of them do, a spread of 0.13 eV. The first polarisation lies along b and the last at 63° from c, 90° apart. In between, the strongest absorption falls back to 1.6 per μm, at 4.62 eV.", "Up to 11 eV, the mean ε₂, smoothed, has peaks of 0.96 at 5.1 eV, 4.4 at 6.8 eV and 0.75 at 9.1 eV."]}, "run_times": {"this_property": ["HSE06 single point with band energies (30 atoms, 24 k-points, bands at 4 k-points, spin-polarised): 2.0 min on 16 vCPUs (Intel Xeon).", "r²SCAN+U+rVV10 single point with independent-particle optics, 2 runs (30 atoms, 150 k-points, spin-polarised): 1.7 min (1 k-point for the optics, 52 empty bands) and 21 min (81 empty bands) on 16 vCPUs (AMD EPYC).", "Together these used 6.6 vCPU-hours."]}}